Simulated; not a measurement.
{"formula": "YbNi3Ga2", "space_group": "P6/mmm", "property": "Bader charges", "method": {"name": "r²SCAN, with Bader's analysis of the density", "program": "our DFT code", "known_error": "In our tests on over 100 crystals, our DFT code's and VASP's mean charges of an element differed by 0.01 e in the median, and by about 0.3 e at most, in perchlorates, where our DFT code's match a calculation with all the electrons."}, "notes": ["Sites are numbered by element in the order of the structure's list, and are given only where an element's atoms differ by 0.05 e or more.", "A Bader charge is not an oxidation state: in a salt it's usually smaller, and in an alloy it also counts how the atoms share the space.", "Our own script averages the atoms' charges, and gives any maximum of the density on a bond between two like atoms of a non-metal or metalloid to those atoms.", "Electrons between the atoms, as in an electride, count as an atom's unless the density has a maximum there.", "The values leave out spin–orbit coupling.", "The remaining notes are on the crystal's structure and ground state.", "r²SCAN binds trivalent Yb too weakly, by about 0.6 eV for each Yb atom beyond its usual error, and divalent YbCl₂ by 0.4, in our tests against measurement. It also puts Yb's filled 4f levels too high, which narrows the gap of a compound of divalent Yb or closes it."], "caution": "The crystal's structure or ground state is in some doubt; see the notes after the results.", "structure": {"cell": {"a": 8.888, "c": 3.841}, "sites": [["Yb", "1a", 0, 0, 0], ["Yb", "2d", "1/3", "2/3", 0.5], ["Ni", "3f", 0.5, 0, 0], ["Ni", "6l", 0.1791, 0.3582, 0], ["Ga", "6k", 0.32, 0, 0.5]], "relaxed_in": "r²SCAN", "starting_structure": "a calculated one from the Materials Project"}, "values": {"mean_charges_e": {"Yb": 1.41, "Ni": -0.49, "Ga": 0.04}, "charges_of_unlike_sites_e": {"Yb1": 1.34, "Yb2": 1.45, "Ni1": -0.41, "Ni2": -0.54}, "mean_basin_volumes_Å3": {"Yb": 15.6, "Ni": 14.2, "Ga": 14.7}}, "ground_state": {"method": "r²SCAN", "program": "our DFT code", "energy_above_hull_meV_per_atom": 0, "magnetic_order": "ferromagnetic", "kind_of_order_is_decided_in_this_method": false}, "notes_on_the_results": {"notes": ["The remaining notes are on the crystal's structure and ground state.", "Two compounds that might be among its lowest competing phases, Yb₂Ni₁₄Ga₃ (structure by analogy, space group P6_3/mmc, with 38 atoms in its primitive cell) and Yb₂Ni₅Ga₅ (structure by analogy, space group Pm, with 36 atoms in its primitive cell), went uncalculated, so the energy above the hull may be too low.", "The magnetic order is undecided, since the lowest states are too close to rank with confidence. DFT often gives a metal weak moments that the real one lacks, so this one's may not be real.", "Spin–orbit coupling takes the ground state's density of states at the Fermi level from 0.90 to 1.47 per eV per atom. So large a change may come from a sharp peak, and is then unreliable."]}, "run_times": {"this_property": ["Our DFT code, r²SCAN single point with Bader charges, with its SCF unconverged (18 atoms, 648 k-points, spin-polarised): 5.8 min on 16 vCPUs (AMD EPYC).", "Our DFT code, r²SCAN single point with Bader charges (18 atoms, 648 k-points, spin-polarised): 12 min on 32 vCPUs (AMD EPYC).", "Together these used 8.0 vCPU-hours."]}}